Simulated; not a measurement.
{"title": "On bare bixbyite Y₂O₃(111), AlCl₃ converts the oxide: one Y atom leaves with Cl ligands, and the rest of the reagent stays", "sort": "conversion", "process": "A model of a step in thermal atomic layer etching. Materials and reagents are varied systematically, so this pair needn't be a known or workable etch.", "surface": "bare bixbyite Y₂O₃(111). The reacting atom is one of the top Y atoms, chosen for its low coordination. It starts with 5 O as neighbours.", "notation": "Each energy is that of its equation's right side less the left, so it's negative where energy is released. What isn't in square brackets is a gas.", "series": [{"series": "On oxides, AlCl₃ converts the oxide: a metal atom leaves with Cl ligands, and the rest of the reagent stays", "what_changes": "the surface", "here": "bare bixbyite Y₂O₃(111)"}, {"series": "On the (111) face of a bixbyite oxide, AlCl₃ converts the oxide: a metal atom leaves with Cl ligands, and the rest of the reagent stays", "what_changes": "the compound", "here": "Y₂O₃"}, {"series": "On bare bixbyite Y₂O₃(111), a reagent converts the oxide: one Y atom leaves with Cl ligands, and the rest of the reagent stays", "what_changes": "the reagent", "here": "AlCl₃"}, {"series": "On bare bixbyite Y₂O₃(111), MCl₃ converts the oxide: one Y atom leaves with Cl ligands, and the rest of the reagent stays", "what_changes": "the central atom M", "here": "Al"}], "method": {"slab": "The slab was cut from the bulk crystal, with 3 trilayers, of which the lowest is held. Its back is bare and relaxed. For this record DFT relaxed all but the 40 held atoms of the slab's 120 (Y₄₈O₇₂), in a periodic cell of 14.97 by 14.97 Å at 120° (1.94 nm²) that is 27.5 Å high.", "dft": "Plane-wave PAW DFT in our DFT code, with a cutoff of 570 eV (around which the plane waves fade out), the Γ point alone, Gaussian smearing of 0.02 eV and a dipole correction. Each gas is one molecule in a box, at the same cutoff. Structures were converged on r²SCAN+rVV10's own forces, to 0.03 eV/Å unless a doubt says otherwise, by our optimiser, in which a learned potential only chooses the next point. Each energy is then a single point with a search for lower electronic states, magnetic ones included. The values in HSE06-D3(BJ), rev-vdW-DF2, RPBE and ωB97M-V are such single points on r²SCAN+rVV10's structures, and not those methods' own minima or saddles. RPBE has no dispersion term, so can put a state that dispersion binds, as it does a large adsorbed molecule, far too high.", "search": "Each changed surface was searched with the potential PET-MAD-S 1.6, learned from r²SCAN without spin, with D3(BJ) added, in 432 relaxations from random starts, short hot dynamics, ligands placed anew and hops of anions. Only forms in which every ligand is whole and bonded to some metal atom or the new centre, and no other metal atom has moved by over 1.6 Å, were counted. Those counts include a deeper search, from new starts and with more moves of anions, for the surface with 1 Al in place of its Y atom. Molecules' shapes and spins were searched with the learned potential OrbMol-v2. DFT relaxed the lowest one or few of each, and its own lowest is given. A lower form may exist."}, "known_errors": ["This sort of step hasn't been checked against measurements on surfaces.", "A search with twice the effort and another seed led DFT to a form of one of the changed surfaces over 0.1 eV lower in 11 of 46 repeated cases (by up to 1.33 eV). Those repeats were made without any deeper search. On halides, slabs with 1.5 to 2.1 times the atoms changed 12 cases' energies by 0.076 eV on average (2.1% of their mean size), and by at most 0.22. VASP, on the same structures and where it found the same total moments, changed 26 cases' energies by 0.035 eV on average (1.3% of their mean size), and by at most 0.18. A finer k-mesh changed 24 cases' energies by 0.007 eV on average (0.2% of their mean size), and by at most 0.08.", "With two or more ligands on the atom, one search alone can miss a far lower form. ", "Molecules and crystals passed our check of the changes between like cases, against measured or tabulated enthalpies, which include the vibrations that these energies lack. r²SCAN+rVV10's mean errors, with their shares of the enthalpies' mean size, were 0.17 eV (5%) for 19 sublimations of halides, 0.10 eV (9%) for 13 gaseous dimers and adducts, 0.31 eV (33%) for 9 gas reactions that each exchange two to four F for Cl (half of it from InF₃ alone) and 0.33 eV (35%) for 4 reactions that form gaseous acetylacetonates. In the first two groups its values mostly lie above the enthalpies. On r²SCAN+rVV10's structures the four shares were 4, 8, 50 and 52% in HSE06-D3(BJ); 11, 10, 39 and 46% in rev-vdW-DF2; 43, 42, 41 and 53% in RPBE; 4, 5, 35 and 24% in ωB97M-V.", "Energies are electronic ones, extrapolated to no smearing, with no zero-point, thermal or entropy terms and no spin–orbit coupling. They hold for this slab and coverage, and the slab's size wasn't varied for this case.", "These are differences between minima. No barrier was calculated, nor any decomposition of the ligands, and each gas is the one written molecule, though some would condense or form larger ones.", "A conversion counts from the free reagent and the bare surface, so it includes the binding of all that stays. The merely adsorbed reagent may lie far lower, so a negative value doesn't show that the oxide is etched."], "values": [{"quantity": "energy of the conversion", "definition": "[the starting surface] + AlCl₃ → [the surface with 1 Al in place of its Y atom] + YCl₃", "eV": {"r²SCAN+rVV10": 0.62, "HSE06-D3(BJ)": 0.76, "rev-vdW-DF2": 0.64, "RPBE": 0.38, "ωB97M-V": 0.61}, "agreement": "The 4 methods with dispersion agree on the sign, and span 0.15 eV, or 24% of r²SCAN+rVV10's value. RPBE, without dispersion, has the same sign as r²SCAN+rVV10."}], "states": {"about": "All of these are r²SCAN+rVV10's, unless a key names another method. An atom's number is its place in the cell, and a bonded neighbour is any atom within about 1.3 times the sum of the covalent radii. A slab's gap and edges are those of the whole thin slab at its k-points, surface states and underside included, so they aren't the material's own. Where a molecule has no bound empty level, its LUMO is a state of its box. The dipole is the whole cell's, and is positive where its positive end is on top. Numbers differ from state to state. Positions are those of the reacting atom, its ligands and their bonded neighbours, or of the atoms around a vacancy, with the vacuum along +z.", "each": [{"state": "the starting surface", "formula": "Y₄₈O₇₂", "bonded_neighbours_Å": {"Y106": "O115 2.18, O80 2.20, O111 2.24, O109 2.24, O88 2.40"}, "bonds_that_tie_it_to_the_surface_Å": {"Y106": [2.18, 2.2, 2.24, 2.24, 2.4]}, "bader_charges_e": {"Y106": 2.19}, "gap_eV": {"r²SCAN+rVV10": 3.51, "HSE06-D3(BJ)": 4.38}, "band_edges_from_the_vacuum_eV": {"r²SCAN+rVV10": {"highest_filled": -5.7, "lowest_empty": -2.19}, "HSE06-D3(BJ)": {"highest_filled": -6.37, "lowest_empty": -1.99}}, "dipole_e_Å": 0.0, "positions_Å": "O80 9.28 3.36 11.06; O88 9.46 0.75 12.39; Y106 9.36 3.00 13.22; O109 7.29 2.23 13.59; O111 9.39 5.20 13.59; O115 11.37 2.33 13.72"}, {"state": "AlCl₃", "formula": "AlCl₃", "bonded_neighbours_Å": {"Al1": "Cl3 2.07, Cl2 2.07, Cl4 2.07"}, "bader_charges_e": {"Al1": 2.44, "Cl4": -0.81}}, {"state": "the surface with 1 Al in place of its Y atom", "formula": "AlY₄₇O₇₂", "other_starts_relaxed_by_dft_lie_higher_by_eV": [0.46], "bonded_neighbours_Å": {"Al120": "O114 1.83, O110 1.83, O80 1.84, O108 1.87"}, "bonds_that_tie_it_to_the_surface_Å": {"Al120": [1.83, 1.83, 1.84, 1.87]}, "bader_charges_e": {"Al120": 2.56}, "gap_eV": {"r²SCAN+rVV10": 3.26, "HSE06-D3(BJ)": 4.13}, "band_edges_from_the_vacuum_eV": {"r²SCAN+rVV10": {"highest_filled": -5.38, "lowest_empty": -2.12}, "HSE06-D3(BJ)": {"highest_filled": -6.05, "lowest_empty": -1.91}}, "dipole_e_Å": 0.09, "positions_Å": "O80 9.28 3.33 11.10; O108 7.70 2.44 13.32; O110 9.36 5.00 13.36; O114 11.00 2.52 13.31; Al120 9.35 3.22 12.93"}, {"state": "YCl₃", "formula": "YCl₃", "bonded_neighbours_Å": {"Y1": "Cl3 2.44, Cl4 2.44, Cl2 2.44"}, "bader_charges_e": {"Y1": 2.15, "Cl2": -0.72, "Cl3": -0.72, "Cl4": -0.72}, "homo_lumo_gap_eV": {"r²SCAN+rVV10": 4.84, "HSE06-D3(BJ)": 5.5}, "positions_Å": "Y1 7.62 8.11 7.67; Cl2 9.96 8.35 7.01; Cl3 6.05 7.00 6.18; Cl4 6.86 9.00 9.81"}]}, "run_times": ["r²SCAN+rVV10 relaxation in our DFT code, with the learned potential PET-MAD choosing the steps, 3 runs (120 atoms): 42 to 97 s each on 16 vCPUs (AMD EPYC, Intel Xeon).", "r²SCAN+rVV10 single point in our DFT code, with a search for lower electronic states, 3 runs (120 atoms): 119 to 341 s each on 16 vCPUs (AMD EPYC, Intel Xeon).", "search for low forms with the learned potential PET-MAD and D3(BJ), 3 runs (120 to 122 atoms): 1,461 to 3,117 s each on 16 vCPUs (AMD EPYC, Intel Xeon).", "search for low forms with the learned potential PET-MAD and D3(BJ), 2 runs (120 atoms): 1,470 to 2,345 s each on 32 vCPUs (AMD EPYC).", "rev-vdW-DF2 single point in our DFT code, with a search for lower electronic states, 2 runs (120 atoms): 75 to 97 s each on 16 vCPUs (AMD EPYC).", "RPBE single point in our DFT code, with a search for lower electronic states, 2 runs (120 atoms): 51 to 60 s each on 16 vCPUs (AMD EPYC).", "HSE06-D3(BJ) single point in our DFT code, with a search for lower electronic states, 2 runs (120 atoms): 18 to 19 s each on one H200.", "ωB97M-V single point in our DFT code, with a search for lower electronic states, 2 runs (120 atoms): 44 to 55 s each on one H200.", "search for a molecule's low forms with the learned potential OrbMol-v2, 2 runs (4 atoms): 10 to 20 s each on 8 vCPUs (AMD EPYC).", "r²SCAN+rVV10 relaxation of a molecule in our DFT code, with the learned potential OrbMol-v2 choosing the steps, 2 runs (4 atoms): 15 to 17 s each on 16 vCPUs (AMD EPYC).", "r²SCAN+rVV10 single point of a molecule in our DFT code, with a search for lower electronic states, 2 runs (4 atoms): 30 to 63 s each on 8 vCPUs (AMD EPYC, Intel Xeon).", "rev-vdW-DF2 single point of a molecule in our DFT code, with a search for lower electronic states, 2 runs (4 atoms): 22 to 49 s each on 8 vCPUs (AMD EPYC).", "RPBE single point of a molecule in our DFT code, with a search for lower electronic states, 2 runs (4 atoms): 10 to 13 s each on 8 vCPUs (AMD EPYC, Intel Xeon).", "HSE06-D3(BJ) single point of a molecule in our DFT code, with a search for lower electronic states, 2 runs (4 atoms): 23 to 29 s each on 8 vCPUs (AMD EPYC, Intel Xeon).", "ωB97M-V single point of a molecule in our DFT code, with a search for lower electronic states, 2 runs (4 atoms): 54 to 134 s each on 8 vCPUs (AMD EPYC)."]}